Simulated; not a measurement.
{"material": "amorphous SiO₂/largely crystalline HfO₂ with an oxide layer of 50% Na and 50% Ti", "family": "dipole layers between amorphous silica and largely crystalline hafnia", "design": {"dopant": "Ti", "codopant": "Na", "share": 50}, "added_cations_1e14_per_cm2": {"Na": 3.63, "Ti": 3.63}, "method": "Learned potentials made this structure. NEP89 quenched the two films, and PET-MAD relaxed them, and then, with every mass set to 25 u, melted the middle of the stack at 5000 K, held it at 3200 K for 4.5 ps, cooled it to 1400 K in 9 ps and then to 100 K, and relaxed it. r²SCAN at 500 eV (PAW, Γ point, dipole correction) then relaxed it for up to 12 steps, towards 0.12 eV/Å. Atoms tagged 0 stayed where the potentials put them, and those tagged 2 moved as one body. The undoped stacks' and crystalline oxides' values were calculated beforehand in the DFT code, with the same PAW files. A threshold shift is the vacuum step of a blank, which is the same stack with a layer of HfO₂, less this stack's.", "check_against_measurements": "This method missed its check: for six elements, differences between mean shifts were 0.32 V off, where 0.25 was allowed and predicting no change gives 0.44. That supports a large change's direction, and not its size. The other quantities are unchecked. No measured shift was compared for Na. Measured with Ti alone, in other stacks: about +0.25 V for 1 nm of its oxide (Maeng et al., Applied Physics Letters 96, 082905, 2010).", "limits": "There is no silicon channel, gate metal or fixed charge, and the layer was put at the interface by hand. The potentials have no explicit long-range electrostatics. PET-MAD's energies favour large dipoles more than r²SCAN's do, so it probably exaggerates differences between layers. The slab's free faces can set its gap. The melt's height is fixed by an assumed volume for each oxide, which the added thickness mostly repeats.", "note": "This is one small glass. Its step scatters from glass to glass by 0.6 to 1.2 V, depending on the layer, so only the mean of many is a prediction. A state's shares are as the DFT code divides it among the atoms, and another division would give other shares.", "zero_of_the_shifts": "The blank only adds HfO₂ to HfO₂, which should shift nothing, yet its vacuum step lies 0.26 ± 0.05 V from that of the stack with no layer, for an unknown cause. So the zero of these shifts is unsure by about that much, and those from the blank were mostly more negative than the measured ones.", "threshold_shift_of_all_cells_V": {"mean": -0.97, "standard_error": 0.075, "cells": 127, "mean_from_the_stack_with_no_layer": -0.704}, "r2SCAN": {"vacuum_step_hafnia_less_silica_eV": -1.482, "slab_gap_eV": 2.942, "highest_filled_state_shares": {"O": 0.93, "Si": 0.05, "Hf": 0.01, "Na": 0.01, "Ti": 0.0}, "lowest_empty_state_shares": {"O": 0.21, "Si": 0.02, "Hf": 0.0, "Na": 0.0, "Ti": 0.77}, "threshold_shift_V": 0.093, "largest_force_left_eV_per_angstrom": 0.081, "dopants": {"Na": {"effective_coordination_number": 4.33, "oxygen_bond_angstrom": 2.377, "share_of_its_oxygens_on_Si": 0.68, "share_of_its_oxygens_on_Hf": 0.32}, "Ti": {"effective_coordination_number": 3.94, "oxygen_bond_angstrom": 1.823, "share_of_its_oxygens_on_Si": 0.46, "share_of_its_oxygens_on_Hf": 0.31}}, "Si_O_Si_bridges": 41, "oxygens_on_one_Si": 14, "O_O_bonds": 0}, "structure_from_the_learned_potentials": {"cell_angstrom": [10.5, 10.5, 28.0], "elements": "O O O Si O O Si Si O O O O O O Si O O Si Si O O O Si O O Si Si Si Si O O O Si Si O O O O O O O O O Si O Si O O O O O O Si Si Si O Si O Si O Si O O Si O Si Si O O O O O O O Hf O O O Hf O O O Hf O O O O Hf Hf Hf O Hf Hf Hf O Hf Hf O Hf O Hf Hf O O O Hf Hf O O O O O Hf O O O Hf O O O Hf Hf O Hf O Hf Hf O O O O O O O O O Hf O O O O O O O O Na O Ti O O Na O O Na O O O O Ti Ti Ti Na", "tags": "001010111011001110000110000011110101011110001100110011000111111100001100212122211211121222112121112111212212211112122212222121111112221122221212111111111111111111", "positions_angstrom": [[1.993, 1.491, 8.605], [4.124, 2.274, 7.208], [5.018, 8.355, 12.434], [9.264, 4.665, 5.684], [8.776, 9.114, 9.849], [5.684, 2.677, 5.177], [4.979, 9.001, 9.018], [3.99, 4.263, 10.778], [8.167, 1.1, 9.987], [8.797, 4.752, 7.239], [9.642, 7.43, 11.615], [0.757, 6.101, 9.863], [2.145, 7.383, 7.669], [10.11, 0.345, 8.361], [6.686, 4.333, 11.951], [0.712, 5.653, 12.547], [3.403, 3.294, 9.612], [0.971, 0.713, 7.598], [4.201, 2.12, 5.603], [4.209, 0.537, 5.241], [8.827, 8.846, 5.694], [1.868, 7.82, 11.628], [8.663, 10.437, 8.955], [0.707, 1.694, 6.315], [6.186, 9.282, 5.673], [2.077, 8.446, 6.436], [9.853, 7.606, 6.004], [4.667, 9.713, 6.061], [2.141, 8.95, 10.46], [8.711, 10.4, 14.698], [5.802, 9.777, 10.178], [6.614, 4.852, 8.611], [0.854, 7.152, 8.633], [8.272, 6.377, 15.983], [7.365, 2.613, 7.308], [5.364, 3.556, 11.312], [4.688, 10.034, 7.65], [7.504, 8.936, 12.086], [4.392, 5.635, 10.009], [0.916, 8.593, 9.464], [2.046, 10.46, 11.038], [10.065, 7.369, 7.63], [2.804, 2.816, 5.03], [7.881, 3.848, 8.226], [5.763, 7.506, 8.899], [8.804, 2.442, 10.676], [1.689, 9.894, 7.04], [1.978, 3.761, 7.307], [10.267, 2.107, 11.307], [6.8, 5.741, 10.983], [3.549, 8.567, 5.76], [7.71, 10.076, 7.697], [5.98, 9.57, 11.817], [0.608, 6.764, 11.404], [2.926, 2.761, 8.176], [8.186, 3.61, 5.011], [1.425, 3.113, 5.921], [3.522, 8.738, 9.672], [9.115, 9.152, 15.528], [9.096, 5.183, 15.322], [8.992, 8.909, 11.435], [7.876, 3.198, 11.761], [10.031, 9.962, 12.112], [5.937, 5.999, 9.587], [9.304, 6.249, 5.268], [7.235, 2.443, 5.686], [7.643, 9.903, 6.086], [7.726, 0.898, 5.395], [8.863, 3.477, 9.427], [3.031, 4.292, 12.073], [0.268, 4.088, 5.351], [0.856, 7.983, 5.452], [8.233, 4.789, 22.936], [4.323, 6.524, 17.394], [1.689, 3.036, 22.56], [6.832, 1.311, 18.941], [8.231, 1.29, 22.932], [0.218, 10.037, 21.175], [9.604, 8.286, 21.462], [4.113, 3.178, 17.356], [6.61, 3.07, 17.127], [0.216, 3.038, 21.173], [5.194, 8.488, 17.328], [8.091, 7.795, 15.219], [9.225, 4.772, 19.322], [2.941, 10.044, 20.977], [4.143, 1.3, 19.23], [1.69, 10.037, 22.563], [1.69, 6.536, 22.556], [6.941, 6.537, 22.564], [1.622, 1.387, 16.124], [2.878, 2.981, 18.912], [4.356, 8.289, 21.459], [2.579, 10.054, 18.913], [2.984, 8.289, 22.929], [7.816, 9.996, 18.762], [7.968, 6.429, 18.949], [8.944, 9.518, 17.185], [6.937, 3.036, 22.561], [9.3, 8.21, 19.361], [8.047, 3.014, 18.731], [0.216, 4.785, 16.653], [0.541, 1.288, 22.989], [5.131, 8.239, 15.319], [2.984, 4.786, 22.927], [9.604, 1.287, 21.461], [0.338, 1.576, 17.672], [5.793, 8.291, 22.989], [5.466, 3.036, 21.171], [4.123, 8.32, 19.275], [9.332, 1.273, 19.174], [1.634, 1.394, 19.225], [5.279, 1.367, 17.429], [2.942, 6.539, 20.973], [0.878, 10.08, 17.788], [5.468, 6.539, 21.174], [4.351, 1.286, 21.461], [0.543, 4.79, 22.986], [9.259, 6.581, 17.323], [8.192, 10.037, 20.978], [6.939, 10.037, 22.561], [9.602, 4.788, 21.462], [8.234, 8.287, 22.934], [5.401, 4.744, 17.616], [0.543, 8.284, 22.987], [2.898, 6.668, 18.848], [0.152, 8.198, 17.736], [3.824, 10.007, 17.339], [5.696, 0.394, 12.597], [1.964, 1.4, 13.346], [6.779, 8.142, 18.686], [8.19, 6.537, 20.978], [0.218, 6.536, 21.167], [5.792, 4.787, 22.986], [6.658, 4.79, 19.137], [1.263, 3.521, 17.901], [4.355, 4.787, 21.457], [5.79, 1.286, 22.987], [2.937, 3.033, 20.974], [2.983, 1.289, 22.937], [3.866, 4.82, 19.31], [8.188, 3.041, 20.977], [1.316, 6.303, 17.574], [5.47, 10.038, 21.168], [6.909, 5.986, 16.795], [7.008, 6.985, 13.176], [4.519, 1.269, 15.465], [3.955, 8.151, 13.962], [3.124, 6.488, 14.007], [9.414, 3.043, 17.142], [6.465, 0.014, 14.633], [2.884, 9.531, 14.366], [6.638, 4.775, 13.453], [7.803, 3.368, 14.826], [1.641, 8.232, 19.178], [6.408, 10.153, 17.138], [0.056, 8.413, 15.704], [1.362, 4.481, 15.085], [0.774, 0.787, 12.098], [2.828, 0.788, 14.952], [2.122, 5.103, 13.53], [4.017, 1.536, 11.826]]}, "structure_after_r2SCAN": {"cell_angstrom": [10.5, 10.5, 28.0], "elements": "O O O Si O O Si Si O O O O O O Si O O Si Si O O O Si O O Si Si Si Si O O O Si Si O O O O O O O O O Si O Si O O O O O O Si Si Si O Si O Si O Si O O Si O Si Si O O O O O O O Hf O O O Hf O O O Hf O O O O Hf Hf Hf O Hf Hf Hf O Hf Hf O Hf O Hf Hf O O O Hf Hf O O O O O Hf O O O Hf O O O Hf Hf O Hf O Hf Hf O O O O O O O O O Hf O O O O O O O O Na O Ti O O Na O O Na O O O O Ti Ti Ti Na", "tags": "001010111011001110000110000011110101011110001100110011000111111100001100212122211211121222112121112111212212211112122212222121111112221122221212111111111111111111", "positions_angstrom": [[1.993, 1.491, 8.605], [4.124, 2.274, 7.208], [5.041, 8.284, 12.21], [9.264, 4.665, 5.684], [8.801, 9.07, 9.805], [5.684, 2.677, 5.177], [5.006, 8.976, 8.972], [4.054, 4.23, 10.751], [8.192, 1.072, 10.005], [8.797, 4.752, 7.239], [9.698, 7.436, 11.626], [0.762, 6.093, 9.848], [2.145, 7.383, 7.669], [10.11, 0.345, 8.361], [6.741, 4.307, 11.906], [0.744, 5.579, 12.477], [3.456, 3.285, 9.585], [0.971, 0.713, 7.598], [4.201, 2.12, 5.603], [4.209, 0.537, 5.241], [8.827, 8.846, 5.694], [1.932, 7.781, 11.599], [8.671, 10.418, 8.95], [0.707, 1.694, 6.315], [6.186, 9.282, 5.673], [2.077, 8.446, 6.436], [9.853, 7.606, 6.004], [4.667, 9.713, 6.061], [2.195, 8.915, 10.426], [8.772, 10.17, 14.438], [5.856, 9.784, 10.079], [6.604, 4.836, 8.584], [0.854, 7.152, 8.633], [8.254, 6.106, 15.636], [7.365, 2.613, 7.308], [5.443, 3.527, 11.239], [4.688, 10.034, 7.65], [7.532, 8.927, 12.017], [4.433, 5.635, 10.042], [0.937, 8.587, 9.464], [2.144, 10.434, 10.974], [10.065, 7.369, 7.63], [2.804, 2.816, 5.03], [7.881, 3.848, 8.226], [5.793, 7.483, 8.862], [8.848, 2.421, 10.655], [1.689, 9.894, 7.04], [1.978, 3.761, 7.307], [10.338, 2.128, 11.227], [6.867, 5.712, 10.94], [3.549, 8.567, 5.76], [7.71, 10.076, 7.697], [6.01, 9.542, 11.705], [0.649, 6.746, 11.391], [2.926, 2.761, 8.176], [8.186, 3.61, 5.011], [1.425, 3.113, 5.921], [3.565, 8.679, 9.633], [9.14, 8.882, 15.223], [9.104, 4.902, 15.026], [9.031, 8.899, 11.394], [7.939, 3.169, 11.772], [10.087, 9.978, 11.996], [5.965, 5.99, 9.565], [9.304, 6.249, 5.268], [7.235, 2.443, 5.686], [7.643, 9.903, 6.086], [7.726, 0.898, 5.395], [8.861, 3.465, 9.418], [3.081, 4.159, 12.028], [0.268, 4.088, 5.351], [0.856, 7.983, 5.452], [8.18, 4.536, 22.608], [4.298, 6.296, 17.076], [1.636, 2.783, 22.232], [6.808, 1.075, 18.655], [8.178, 1.036, 22.604], [0.164, 9.784, 20.846], [9.55, 8.033, 21.133], [4.096, 2.944, 17.048], [6.599, 2.829, 16.825], [0.162, 2.785, 20.845], [5.165, 8.256, 17.039], [8.114, 7.539, 14.886], [9.2, 4.53, 18.97], [2.887, 9.791, 20.649], [4.107, 1.046, 18.911], [1.636, 9.784, 22.234], [1.636, 6.282, 22.228], [6.887, 6.284, 22.236], [1.754, 1.223, 15.984], [2.84, 2.731, 18.584], [4.302, 8.036, 21.13], [2.55, 9.814, 18.581], [2.93, 8.036, 22.6], [7.8, 9.744, 18.449], [7.929, 6.188, 18.618], [8.911, 9.211, 16.872], [6.883, 2.783, 22.232], [9.268, 7.956, 19.042], [8.012, 2.765, 18.411], [0.148, 4.544, 16.439], [0.488, 1.035, 22.66], [5.155, 8.068, 15.023], [2.931, 4.533, 22.598], [9.55, 1.034, 21.133], [0.312, 1.322, 17.398], [5.739, 8.038, 22.66], [5.412, 2.783, 20.842], [4.091, 8.085, 18.954], [9.294, 1.003, 18.869], [1.603, 1.134, 18.935], [5.283, 1.15, 17.158], [2.889, 6.286, 20.644], [0.84, 9.832, 17.466], [5.415, 6.286, 20.846], [4.298, 1.033, 21.132], [0.489, 4.537, 22.658], [9.227, 6.334, 16.993], [8.138, 9.784, 20.649], [6.886, 9.784, 22.232], [9.548, 4.534, 21.133], [8.181, 8.034, 22.606], [5.37, 4.513, 17.281], [0.49, 8.031, 22.659], [2.869, 6.421, 18.53], [0.138, 7.943, 17.434], [3.79, 9.756, 16.996], [5.701, 0.343, 12.508], [2.016, 1.371, 13.234], [6.748, 7.89, 18.384], [8.137, 6.284, 20.65], [0.165, 6.283, 20.838], [5.738, 4.534, 22.657], [6.617, 4.56, 18.807], [1.181, 3.29, 17.686], [4.301, 4.534, 21.128], [5.736, 1.033, 22.659], [2.884, 2.78, 20.645], [2.929, 1.036, 22.608], [3.833, 4.574, 18.982], [8.134, 2.788, 20.648], [1.27, 6.051, 17.318], [5.417, 9.785, 20.84], [6.892, 5.743, 16.465], [6.921, 6.956, 12.993], [4.595, 1.078, 15.194], [3.943, 8.021, 13.707], [3.139, 6.362, 13.879], [9.373, 2.754, 16.829], [6.533, -0.221, 14.47], [2.864, 9.382, 14.127], [6.636, 4.753, 13.404], [7.814, 3.096, 14.561], [1.622, 7.997, 18.863], [6.389, 9.916, 16.87], [0.079, 8.144, 15.398], [1.391, 4.272, 14.947], [0.843, 0.78, 11.98], [2.901, 0.622, 14.757], [2.139, 4.969, 13.44], [4.063, 1.503, 11.695]]}, "run_times": ["melt and quench of 2 cells with the learned potential PET-MAD, 64 runs (162 atoms): 1,758 to 5,861 s each on 4 vCPUs (AMD EPYC, Intel Xeon).", "r²SCAN relaxation, 127 runs (162 atoms): 90 to 885 s each on 16 vCPUs (AMD EPYC, Intel Xeon).", "HSE06 single point, 4 runs (162 atoms): 445 to 780 s each on 16 vCPUs (AMD EPYC, Intel Xeon)."]}